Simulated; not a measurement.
{"formula": "C13H11ClCuN3", "space_group": "Cmc2_1", "property": "point defect", "of": {"defect": "Br on Cl's site"}, "method": {"name": "r²SCAN+rVV10 supercell at one k-point, searched from several starting structures in PBEsol, corrected for its size, and set against HSE06's band edges", "program": "VASP 6.6.1, with our DFT code for the band edges and the permittivity, and pydefect 0.10.1 for the correction"}, "notes": ["Charges from +2 to −2 were calculated, in a supercell of 116 atoms whose images lie 11.5 Å apart. There, at one mean-value k-point, away from Γ, VASP relaxed 15 defect structures with PBEsol, and then, with r²SCAN+rVV10, the best at each charge that the defect held. A relaxation stops, often at its first step in the second functional, once it is predicted to gain under 4 meV more in the first or 8 meV in the second, and that gain is counted. One that runs out of steps may have up to 50 meV left. The size correction (after Kumagai and Oba) uses a static permittivity of 3.7 to 7.7 by axis.", "An electron that might trap itself beside it wasn't sought. Only the nearest neighbours are listed, so longer bonds may be left out. HSE06 often makes so wide a gap too narrow, by a few tenths of an eV or, in the widest, by over 2 eV, so levels may lie further from one edge or both than is given, and one just inside the true gap may be missed. The edges' error also passes into the formation energies of charged states, and of those with a shallow or localised carrier.", "The remaining notes are on the crystal's structure and ground state.", "r²SCAN binds monovalent Cu in halides too weakly against divalent Cu and the metal, by 0.3 to 0.5 eV for each Cu atom in our tests against measurement. So it makes the real CuCl, CuBr and CuI unstable, and halides with less Cu too stable.", "r²SCAN+rVV10 puts Cu's and Ag's filled d levels too high, so such a compound's gap is typically 0.6 to 1.1 eV too narrow, and can close."], "caution": "Some of these results are doubtful; see the notes after them.", "values": {"host_band_gap_eV": 2.47, "stable_charges": [0], "transition_levels": [], "formation_energy_with_fermi_level_at_valence_band_top_eV": {"0": 0.02}, "formation_energy_with_fermi_level_in_mid_gap_eV": 0.02, "growth_for_these_energies": {"chemical_potentials_from_elements_at_0_K_eV": {"Br": -1.82, "Cl": -2.46}, "in_equilibrium_with": ["the phases into which the crystal would decompose, in its place", "elemental C", "solid CH₄ from the Materials Project", "solid NH₃ from the Materials Project", "solid NH₄Cl from the Materials Project", "solid NH₄Br from the Materials Project"]}}, "structure": {"cell": {"a": 13.833, "b": 11.519, "c": 7.121}, "sites": [["Cu", "4a", 0, 0.1105, 0.0022], ["C", "4a", 0, 0.4906, 0.2332], ["C", "8b", 0.0852, 0.3202, 0.1176], ["C", "8b", 0.0874, 0.4351, 0.196], ["C", "8b", 0.1724, 0.263, 0.0785], ["C", "8b", 0.1789, 0.4867, 0.2321], ["C", "8b", 0.2371, 0.0699, 0.6915], ["C", "8b", 0.2392, 0.1837, 0.6115], ["N", "4a", 0, 0.2661, 0.0797], ["N", "8b", 0.1537, 0.2384, 0.5751], ["H", "4a", 0, 0.4219, 0.7903], ["H", "8b", 0.0964, 0.1861, 0.5489], ["H", "8b", 0.157, 0.3093, 0.4917], ["H", "8b", 0.1699, 0.1766, 0.0172], ["H", "8b", 0.1676, 0.0297, 0.7197], ["H", "8b", 0.1805, 0.4268, 0.7925], ["Cl", "4a", 0, 0.054, 0.3749]], "relaxed_in": "r²SCAN+rVV10", "starting_structure": "a measured one from the Crystallography Open Database"}, "ground_state": {"method": "r²SCAN+rVV10", "program": "our DFT code", "energy_above_hull_meV_per_atom": 166, "magnetic_order": "none"}, "notes_on_the_results": {"notes": ["Aligned by the mean electrostatic potential, HSE06's valence-band top lies 0.72 eV below r²SCAN+rVV10's, and its conduction-band bottom 0.25 eV above r²SCAN+rVV10's, whose gap is 1.51 eV with the supercell's settings. Unless it is said below, a deep level stays put while those edges move, so its depth changes by that edge's shift.", "The defect is neutral at every Fermi level, with no level in the gap.", "At a charge of 0, it has 1 Cu at 2.23 Å and 2 H at 2.42 Å, where Cl had 1 Cu at 2.10 Å and 2 H at 2.37 Å.", "By these energies the crystal can't form from Cl₂, H₂ and N₂ at 1000 K and 1 bar (−1.20 eV for Cl, −0.71 eV for H and −1.03 eV for N), so, of the growths that its competing phases allow, the one that needs the least of those gases is taken, whether or not it is the best. These energies put the crystal 166 meV per atom above its competing phases of other formulas, so it is taken as level with them, which narrows the chemical potentials' range or fixes them.", "No growth is in equilibrium with so unstable a crystal. Its own atoms' chemical potentials are on average 0.17 eV higher than those that are used, and one element's may be many times that, which would shift the formation energies, but not the levels.", "The remaining notes are on the crystal's structure and ground state.", "Its volume ends 5% smaller than in the measured structure from which it began. The calculation leaves out thermal and zero-point expansion."], "on_the_method": {"known_error": "This sort of defect wasn't checked systematically, but donors' levels deeper than 0.1 eV were 0.4 eV from measured ones on average, and anion vacancies' 0.6 eV; formation energies were 0.5 eV off for Schottky and Frenkel pairs, nearly all in halides, and a like calculation of neutral oxygen vacancies was 0.8 eV off."}}, "run_times": {"this_property": ["Our DFT code, r²SCAN single point (58 atoms, 16 k-points): 22 s on 4 vCPUs (AMD EPYC).", "Our DFT code, r²SCAN single point (58 atoms, 64 k-points): 21 s on 16 vCPUs (AMD EPYC).", "Our DFT code, r²SCAN single point with band energies, 2 runs (58 atoms, 16 k-points): 21 s (bands at 23 k-points) and 37 s (bands at 47 k-points) on 16 vCPUs (AMD EPYC).", "Our DFT code, HSE06 single point with band energies (58 atoms, 36 k-points, bands at 3 k-points): 4.4 min on 32 vCPUs (Intel Xeon).", "Our DFT code, r²SCAN single point with band energies (58 atoms, 36 k-points, bands at 4 k-points): 17 s on 16 vCPUs (Intel Xeon).", "Our DFT code, r²SCAN DFPT Γ-point phonons, permittivity and Born charges with their ground state (58 atoms, 32 k-points, further k-points of its own for the field's response): 3.2 min on 16 vCPUs (Intel Xeon).", "pydefect, finite-size charge corrections, 12 runs: 1 to 3 s each on 4 vCPUs (AMD EPYC), summing to 27 s.", "Its runs, timed or not, include those on the perfect crystal, and any on an element, but not those behind its hull of competing phases."]}}